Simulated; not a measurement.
{"formula": "K3RaI4", "space_group": "P6_3/mmc", "property": "relaxed structure and formation energy", "method": {"name": "r²SCAN+rVV10", "program": "our DFT code", "known_error": "On compounds with a large volume per atom in our tests, it missed measured formation enthalpies by 0.06 eV per atom and volumes by 1.7% on average."}, "notes": ["A learned potential took the relaxation's first steps, and DFT finished it. No distortion of lower symmetry was looked for, except any that an order of spins or orbitals brings, so the crystal may be unstable against one.", "The values with spin–orbit coupling rest on a further run, with no atom moved and the spins started along c. All the others leave it out. In our tests on six compounds, our DFT code and VASP differed by 0.01 eV per atom on average in the coupling's effect on the formation energy.", "The hull is built from a list of measured and predicted phases of these elements, in the same method. Most of those were relaxed by a learned potential and then loosely by DFT, which in a few left the potential's cell as it was.", "A label such as K1 counts that element's sites, in the structure's order.", "The formation energy is relative to bcc K, bcc Ra and solid I₂.", "Our list of phases has no other structure of this formula, so none was compared.", "Nearly all the compounds of Ra from which the hull is built are copies of like elements' compounds, so a missing competing phase is likelier than usual.", "Radium has no stable isotope, so this crystal is radioactive.", "Without a U, r²SCAN+rVV10 can turn an insulating oxide or halide with moments into a metal.", "r²SCAN+rVV10 can give a metal moments that are too large, or that the real one lacks, and can choose the wrong order."], "caution": "Some of these results are doubtful; see the notes after them.", "structure": {"cell": {"a": 4.872, "c": 34.361}, "sites": [["K", "2a", 0, 0, 0], ["K", "4f", "1/3", "2/3", 0.6199], ["Ra", "2c", "1/3", "2/3", 0.25], ["I", "4e", 0, 0, 0.1791], ["I", "4f", "1/3", "2/3", 0.06]], "relaxed_in": "r²SCAN+rVV10", "before_relaxation": {"source": "a guess, made by putting other elements into another crystal's structure, with its cell estimated from like compounds, by learned potentials and a fit to DFT's volumes", "space_group": "P6_3/mmc", "cell": {"a": 4.877, "c": 34.751}, "sites": [["K", "2a", 0, 0, 0], ["K", "4f", "1/3", "2/3", 0.6192], ["Ra", "2c", "1/3", "2/3", 0.25], ["I", "4e", 0, 0, 0.1786], ["I", "4f", "1/3", "2/3", 0.0603]]}}, "values": {"formation_energy_eV_per_atom": -1.635, "energy_above_hull_meV_per_atom": 22, "cohesive_energy_eV_per_atom": 2.92, "band_gap_eV": 0.0, "states_at_fermi_level_per_eV_per_atom": 0.03, "unenhanced_sommerfeld_coefficient_mJ_per_K2_per_mol_of_atoms": 0.07, "density_g_per_cm3": 4.0, "volume_Å3_per_atom": 44.15, "magnetic_order": "ferromagnetic", "kind_of_order_is_decided_in_this_method": false, "net_moment_μB_per_formula_unit": 0.99, "formation_energy_with_spin_orbit_eV_per_atom": -1.62, "band_gap_with_spin_orbit_eV": 0.0, "states_at_fermi_level_with_spin_orbit_per_eV_per_atom": 0.03, "dimensions_of_bonding": 3, "is_polar": false, "nearest_neighbours_Å": {"K–I": 3.47, "Ra–I": 3.72}, "neighbours": {"K1": "6 I at 3.49 Å [KI₆ octahedron]", "K2": "6 I (3 at 3.47 and 3 at 3.48 Å) [KI₆ octahedron]", "Ra": "6 I at 3.72 Å [RaI₆ trigonal prism]", "I1": "3 K at 3.47 Å and 3 Ra at 3.72 Å", "I2": "6 K (3 at 3.48 and 3 at 3.49 Å)"}, "lowest_mixture_of_other_formulas": [{"formula": "KI", "space_group": "Fm-3m", "share_of_atoms": 0.75, "formation_energy_eV_per_atom": -1.693, "structure_is_from": "the Materials Project"}, {"formula": "RaI2", "space_group": "Pnma", "share_of_atoms": 0.188, "formation_energy_eV_per_atom": -2.064, "structure_is_by_analogy": true}, {"formula": "Ra", "share_of_atoms": 0.062}], "energy_above_that_mixture_meV_per_atom": 22}, "notes_on_the_results": {"notes": ["The states at the Fermi level are averaged over about 0.1 eV. Its bands overlap so little that this average may be what gives it most of them, so they and the Sommerfeld coefficient are only rough.", "Through its 6 I, Ra shares edges with 6 Ra. That count leaves out K.", "The relaxed crystal is itself among the listed phases, one built by analogy with a form of K₃BaI₄.", "The magnetic order is undecided, since the lowest states are too close to rank with confidence.", "It has no gap, as the valence and conduction bands overlap, by at least 0.07 eV.", "With spin–orbit coupling it has no gap, as the valence and conduction bands, of both spins together, overlap by at least 0.14 eV. Without it there is none, as they overlap by at least 0.07 eV. The two overlaps come from different k-points, so a change in them needn't all be the coupling's."]}, "run_times": {"relaxation_and_ground_state": ["The learned potential PET-MAD, first guess at the structure, which DFT may not use (16 atoms): 14 s on 4 vCPUs (Intel Xeon).", "Our DFT code, r²SCAN+rVV10 single point, 4 runs (16 atoms): from 41 s (36 k-points, light settings) to 2.5 min (25 k-points, spin-polarised) on 4 vCPUs (Intel Xeon), summing to 7.2 min.", "Our DFT code, r²SCAN+rVV10 single point, 5 runs (spin-polarised, light settings): from 34 s (16 atoms, 72 k-points) to 3.4 min (32 atoms, 36 k-points) on 16 vCPUs (Intel Xeon), summing to 9.1 min.", "Our DFT code, r²SCAN+rVV10 relaxation, 4 runs (spin-polarised): from 2.7 min (16 atoms, 36 k-points, 7 steps) to 9.6 min (32 atoms, 100 k-points, 2 steps) on 16 vCPUs (Intel Xeon), summing to 20 min.", "Our DFT code, r²SCAN+rVV10 single point with band energies, 4 runs (16 atoms, 200 k-points, spin-polarised): from 2.0 min (bands at 14 k-points) to 3.2 min (bands at 16 k-points) on 16 vCPUs (Intel Xeon), summing to 11 min.", "Our DFT code, r²SCAN+rVV10 single point with density of states (16 atoms, 36 k-points, 288-point k-mesh for the density of states, spin-polarised): 86 s on 16 vCPUs (Intel Xeon).", "Our DFT code, r²SCAN+rVV10+SOC single point with density of states (16 atoms, 36 k-points, 288-point k-mesh for the density of states): 14 min on 16 vCPUs (Intel Xeon).", "Our DFT code, r²SCAN+rVV10+SOC single point with band energies (16 atoms, 36 k-points, bands at 15 k-points): 6.1 min on 16 vCPUs (Intel Xeon).", "Together these used 17 vCPU-hours."]}}